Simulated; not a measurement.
{"material": "La(111) on NbB(111) (CrB structure)", "family": "metal films on borides", "design": {"metal": "La(111)", "substrate": "NbB(111)"}, "interface": "La(111) on NbB(111) (CrB structure)", "metal_structure": "fcc", "model": "A clean film on a clean face, at 0 K. It is strained to a common cell with at least six of its atoms to a layer, and never to a smaller one or a multiple of that, even where the two lattices match, so it usually meets the face at many different sites. The work of adhesion is the work to part them, or twice the metal's surface energy if that is less. The contact angle follows from it by the Young–Dupré equation.", "method": "r²SCAN+rVV10 with PAW at 450 eV, in the DFT code. The learned potential PET-MAD searched for the face's reconstruction and the film's placing, and DFT relaxed the lowest that it found, with the ceramic's lower half held and the film's outer layers rigid. There is no dipole correction. Each material's crystal and surface energy, and an insulator's band edges, were calculated once beforehand, and aren't among this design's timed runs.", "check_against_measurements": {"summary": "The work of adhesion was compared with published wetting, mostly read at second hand (Samsonov 1973, Passerone 2006 and 2007, and others). Nearly all is of liquid drops, whose works were divided by 0.78, the median ratio of the liquids' measured tensions to the calculated surface energies. On 18 pairs, changes were 1.21 J/m² off, against 1.36 for predicting none. All 18 were calculated to wet fully, though 13 were measured at over 90°, perhaps on oxidised faces. Each value is then twice the metal's surface energy, whatever the substrate. With one disputed pair, Cu on TiB₂, the method is no better than predicting no change. The height is unchecked. Those pairs are all on TiB₂, ZrB₂ and HfB₂, so the other borides are unchecked, as are films of Sb, Bi and compounds.", "properties": {"work of adhesion": {"bar": "missed, with an error in a change of 1.21 J/m² where at most 0.45 was allowed, and 55% of signs right where 80% were needed", "least_change_taken_as_resolved": "1.3 J/m²"}}}, "caution": "Some of these results are doubtful; see the notes after them.", "work_of_adhesion_J_per_m2": 1.7, "work_to_part_J_per_m2": 2.94, "work_to_part_before_sides_relax_J_per_m2": 3.32, "work_to_part_by_PET_MAD_J_per_m2": 2.79, "given_back_as_sides_relax_J_per_m2": {"film": 0.31, "ceramic": 0.07}, "contact_angle_degrees": 0, "metal_surface_energy_J_per_m2": 0.85, "ceramic_surface_energy_mean_of_both_faces_J_per_m2": 3.44, "first_layer_above_highest_ceramic_atom_angstrom": 2.29, "first_layer_to_nearest_ceramic_atom": {"La–B": {"least_angstrom": 2.56, "mean_angstrom": 2.79, "film_atoms": 9, "film_atoms_near_the_least": 8, "near_means_within_angstrom": 0.35}, "La–Nb": {"least_angstrom": 2.88, "mean_angstrom": 3.18, "film_atoms": 9, "film_atoms_near_the_least": 5, "near_means_within_angstrom": 0.35}}, "in_the_top_angstrom_of_a_cell_of_the_bare_face": "2 B and 2 Nb", "area_angstrom2": 103.0, "film_principal_strains": [0.0181, -0.0512], "angle_as_laid_between_film_shortest_in_plane_bond_and_face_shortest_repeat_degrees": 23.6, "k_mesh": [3, 3, 1], "crystals": ["NbB is indexed in Cmcm, with a = 3.293 Å, b = 8.729 Å, c = 3.163 Å, as DFT relaxed it. It started from the Crystallography Open Database's entry 1511254, which PET-MAD relaxed first."], "structure_relaxed_by_PET_MAD": {"cell_angstrom": [[-8.168, 4.416, 0.0], [-6.99, -8.831, 0.0], [0.0, 0.0, 29.841]], "elements": ["B", "B", "B", "B", "B", "Nb", "Nb", "Nb", "Nb", "Nb", "Nb", "Nb", "Nb", "Nb", "Nb", "B", "B", "B", "B", "B", "B", "B", "B", "B", "B", "Nb", "Nb", "Nb", "Nb", "Nb", "Nb", "Nb", "Nb", "Nb", "Nb", "B", "B", "B", "B", "B", "B", "B", "B", "B", "B", "Nb", "Nb", "Nb", "Nb", "Nb", "Nb", "Nb", "Nb", "Nb", "Nb", "B", "B", "B", "B", "B", "B", "B", "B", "B", "B", "Nb", "Nb", "Nb", "Nb", "Nb", "Nb", "Nb", "Nb", "Nb", "Nb", "B", "B", "B", "B", "B", "La", "La", "La", "La", "La", "La", "La", "La", "La", "La", "La", "La", "La", "La", "La", "La", "La", "La", "La", "La", "La", "La", "La", "La", "La", "La", "La", "La", "La", "La", "La", "La", "La", "La", "La", "La"], "positions_angstrom": [[-9.255, -0.478, 5.5], [-5.752, -4.894, 5.5], [-10.417, -4.894, 5.5], [-8.093, 3.938, 5.5], [-4.59, -0.478, 5.5], [-5.82, -2.523, 5.596], [-10.485, -2.523, 5.596], [-6.982, -6.939, 5.596], [-4.657, 1.892, 5.596], [-9.322, 1.892, 5.596], [-8.124, -4.263, 6.088], [-12.788, -4.263, 6.088], [-2.296, 0.152, 6.088], [-6.961, 0.152, 6.088], [-3.458, -4.263, 6.088], [-8.265, -1.874, 6.096], [-12.93, -1.874, 6.096], [-9.428, -6.29, 6.096], [-7.103, 2.542, 6.096], [-3.6, -1.874, 6.096], [-9.235, -2.763, 7.583], [-5.732, -7.179, 7.583], [-3.408, 1.652, 7.583], [-8.073, 1.652, 7.583], [-4.57, -2.763, 7.583], [-9.355, -0.367, 7.799], [-5.852, -4.783, 7.799], [-10.517, -4.783, 7.799], [-8.192, 4.048, 7.799], [-4.69, -0.367, 7.799], [-6.98, -2.128, 8.24], [-11.645, -2.128, 8.24], [-8.142, -6.543, 8.24], [-5.818, 2.288, 8.24], [-2.315, -2.128, 8.24], [-8.271, -4.148, 8.431], [-12.936, -4.148, 8.431], [-2.444, 0.267, 8.431], [-7.109, 0.267, 8.431], [-3.606, -4.148, 8.431], [-8.061, -0.629, 9.829], [-4.557, -5.048, 9.834], [-9.222, -5.05, 9.854], [-13.883, -5.049, 9.856], [-3.385, -0.637, 9.823], [-9.355, -2.65, 10.032], [-5.847, -7.069, 10.037], [-3.514, 1.764, 10.025], [-8.19, 1.764, 10.04], [-4.682, -2.653, 10.028], [-6.968, -4.417, 10.45], [-11.625, -4.411, 10.451], [-1.126, -0.009, 10.456], [-5.792, 0.001, 10.395], [-10.472, 0.014, 10.47], [-7.104, -2.021, 10.648], [-11.768, -2.009, 10.659], [-8.264, -6.438, 10.67], [-5.943, 2.401, 10.65], [-2.427, -2.027, 10.668], [-8.054, -2.916, 12.07], [-12.696, -2.906, 12.075], [-9.192, -7.357, 12.08], [-6.87, 1.485, 12.081], [-3.386, -2.904, 12.1], [-8.195, -0.528, 12.2], [-4.71, -4.939, 12.206], [-9.33, -4.972, 12.257], [-13.961, -4.965, 12.26], [-3.53, -0.54, 12.164], [-5.841, -2.282, 12.619], [-10.463, -2.289, 12.616], [-6.964, -6.747, 12.644], [-4.645, 2.115, 12.61], [-9.331, 2.125, 12.692], [-7.078, -4.283, 12.768], [-11.697, -4.27, 12.774], [-1.184, 0.092, 12.77], [-5.863, 0.095, 12.625], [-10.604, 0.144, 12.841], [-15.213, -4.99, 15.484], [-19.308, -0.622, 15.425], [-15.145, -0.889, 15.39], [-16.518, -8.703, 15.514], [-21.611, -3.562, 14.979], [-17.701, -3.358, 14.897], [-19.395, -11.165, 14.894], [-23.33, -7.062, 14.873], [-19.118, -7.016, 14.932], [-15.427, -3.391, 18.297], [-12.337, -4.349, 18.274], [-16.765, -0.385, 18.285], [-17.807, -6.492, 18.207], [-14.222, -7.261, 18.347], [-18.918, -3.511, 18.071], [-19.948, -9.277, 18.055], [-16.846, -10.315, 18.264], [-21.611, -6.079, 18.028], [-17.383, -2.058, 21.321], [-13.884, -2.548, 21.321], [-10.385, -3.039, 21.321], [-19.713, -5.002, 21.321], [-16.214, -5.492, 21.321], [-12.714, -5.983, 21.321], [-22.043, -7.945, 21.321], [-18.544, -8.436, 21.321], [-15.044, -8.927, 21.321], [-14.271, -4.674, 24.341], [-18.939, -0.75, 24.341], [-15.44, -1.24, 24.341], [-16.6, -7.618, 24.341], [-21.269, -3.693, 24.341], [-17.77, -4.184, 24.341], [-18.93, -10.562, 24.341], [-23.599, -6.637, 24.341], [-20.1, -7.128, 24.341]]}, "structure_relaxed_by_DFT": {"cell_angstrom": [[-8.168, 4.416, 0.0], [-6.99, -8.831, 0.0], [0.0, 0.0, 29.841]], "elements": ["B", "B", "B", "B", "B", "Nb", "Nb", "Nb", "Nb", "Nb", "Nb", "Nb", "Nb", "Nb", "Nb", "B", "B", "B", "B", "B", "B", "B", "B", "B", "B", "Nb", "Nb", "Nb", "Nb", "Nb", "Nb", "Nb", "Nb", "Nb", "Nb", "B", "B", "B", "B", "B", "B", "B", "B", "B", "B", "Nb", "Nb", "Nb", "Nb", "Nb", "Nb", "Nb", "Nb", "Nb", "Nb", "B", "B", "B", "B", "B", "B", "B", "B", "B", "B", "Nb", "Nb", "Nb", "Nb", "Nb", "Nb", "Nb", "Nb", "Nb", "Nb", "B", "B", "B", "B", "B", "La", "La", "La", "La", "La", "La", "La", "La", "La", "La", "La", "La", "La", "La", "La", "La", "La", "La", "La", "La", "La", "La", "La", "La", "La", "La", "La", "La", "La", "La", "La", "La", "La", "La", "La", "La"], "positions_angstrom": [[-9.255, -0.478, 5.5], [-5.752, -4.894, 5.5], [-10.417, -4.894, 5.5], [-8.093, 3.938, 5.5], [-4.59, -0.478, 5.5], [-5.82, -2.523, 5.596], [-10.485, -2.523, 5.596], [-6.982, -6.939, 5.596], [-4.657, 1.892, 5.596], [-9.322, 1.892, 5.596], [-8.124, -4.263, 6.088], [-12.788, -4.263, 6.088], [-2.296, 0.152, 6.088], [-6.961, 0.152, 6.088], [-3.458, -4.263, 6.088], [-8.265, -1.874, 6.096], [-12.93, -1.874, 6.096], [-9.428, -6.29, 6.096], [-7.103, 2.542, 6.096], [-3.6, -1.874, 6.096], [-9.235, -2.763, 7.583], [-5.732, -7.179, 7.583], [-3.408, 1.652, 7.583], [-8.073, 1.652, 7.583], [-4.57, -2.763, 7.583], [-9.355, -0.367, 7.799], [-5.852, -4.783, 7.799], [-10.517, -4.783, 7.799], [-8.192, 4.048, 7.799], [-4.69, -0.367, 7.799], [-6.98, -2.128, 8.24], [-11.645, -2.128, 8.24], [-8.142, -6.543, 8.24], [-5.818, 2.288, 8.24], [-2.315, -2.128, 8.24], [-8.271, -4.148, 8.431], [-12.936, -4.148, 8.431], [-2.444, 0.267, 8.431], [-7.109, 0.267, 8.431], [-3.606, -4.148, 8.431], [-8.065, -0.624, 9.817], [-4.56, -5.042, 9.815], [-9.229, -5.043, 9.839], [-13.887, -5.044, 9.831], [-3.391, -0.629, 9.804], [-9.359, -2.648, 10.013], [-5.854, -7.063, 10.013], [-3.521, 1.768, 10.006], [-8.193, 1.765, 10.019], [-4.694, -2.649, 10.011], [-6.988, -4.4, 10.447], [-11.639, -4.396, 10.435], [-1.146, 0.009, 10.441], [-5.815, 0.023, 10.403], [-10.491, 0.032, 10.451], [-7.117, -2.001, 10.636], [-11.776, -1.998, 10.64], [-8.267, -6.426, 10.652], [-5.941, 2.408, 10.634], [-2.436, -2.009, 10.646], [-8.07, -2.904, 12.074], [-12.721, -2.896, 12.064], [-9.205, -7.342, 12.081], [-6.89, 1.492, 12.093], [-3.402, -2.893, 12.088], [-8.206, -0.507, 12.202], [-4.703, -4.931, 12.199], [-9.329, -4.954, 12.259], [-13.988, -4.948, 12.214], [-3.522, -0.52, 12.148], [-5.834, -2.254, 12.573], [-10.465, -2.272, 12.576], [-6.968, -6.716, 12.623], [-4.652, 2.157, 12.595], [-9.336, 2.15, 12.67], [-7.073, -4.262, 12.786], [-11.719, -4.253, 12.76], [-1.186, 0.121, 12.764], [-5.853, 0.105, 12.657], [-10.614, 0.15, 12.806], [-14.978, -4.885, 15.306], [-19.149, -0.586, 15.342], [-15.217, -0.921, 15.361], [-16.681, -8.681, 15.444], [-21.733, -3.506, 14.974], [-17.885, -3.513, 14.867], [-19.439, -11.15, 14.87], [-23.394, -6.972, 14.86], [-19.282, -7.064, 14.852], [-15.592, -3.341, 18.336], [-12.195, -3.973, 18.409], [-16.852, -0.076, 18.426], [-17.873, -6.345, 18.258], [-14.368, -6.904, 18.396], [-19.215, -3.06, 18.47], [-20.208, -9.224, 18.268], [-16.802, -9.943, 18.451], [-21.504, -5.99, 18.164], [-17.272, -2.055, 21.34], [-13.773, -2.546, 21.34], [-10.274, -3.037, 21.34], [-19.602, -4.999, 21.34], [-16.103, -5.49, 21.34], [-12.604, -5.98, 21.34], [-21.932, -7.943, 21.34], [-18.433, -8.434, 21.34], [-14.934, -8.924, 21.34], [-14.16, -4.672, 24.36], [-18.828, -0.747, 24.36], [-15.329, -1.238, 24.36], [-16.49, -7.616, 24.36], [-21.158, -3.691, 24.36], [-17.659, -4.182, 24.36], [-18.82, -10.56, 24.36], [-23.488, -6.635, 24.36], [-19.989, -7.125, 24.36]]}, "work_of_adhesion_is_capped": "The calculated work to part is larger than the metal's own work of cohesion, so the work of adhesion is the latter. The work to part is the interface's, and a margin of under about 0.1 J/m² doesn't settle which would break first.", "notes_on_the_results": {"warnings": ["The first layer's atoms have moved sideways against one another by 0.7 Å in rms, so that layer has turned or rearranged under the rest of the film, and the results are for that structure. In PET-MAD this placing takes 2.79 J/m² to part, against a median of 2.79 for all 16."]}, "run_times": ["search of a film's placings with PET-MAD (116 atoms): 85 s on 16 vCPUs (AMD EPYC).", "r²SCAN+rVV10 relaxation of a slab, 5 runs (36 to 116 atoms): 103 to 1,056 s each on 16 vCPUs (Intel Xeon)."]}